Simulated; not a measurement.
{"formula": "Zn2(PO4)(OH)", "space_group": "P-1", "property": "Bader charges", "method": {"name": "r²SCAN, with Bader's analysis of the density", "program": "our DFT code", "known_error": "In our tests on over 100 crystals, our DFT code's and VASP's mean charges of an element differed by 0.01 e in the median, and by about 0.3 e at most, in perchlorates, where our DFT code's match a calculation with all the electrons."}, "notes": ["Sites are numbered by element in the order of the structure's list, and are given only where an element's atoms differ by 0.05 e or more.", "A Bader charge is not an oxidation state: in a salt it's usually smaller, and in an alloy it also counts how the atoms share the space.", "Our own script averages the atoms' charges, and gives any maximum of the density on a bond between two like atoms of a non-metal or metalloid to those atoms.", "The remaining notes are on the crystal's structure and ground state.", "The gap in r²SCAN is typically 20 to 30% too narrow, by our tests."], "structure": {"cell": {"a": 5.539, "b": 5.688, "c": 6.482, "alpha": 77.25, "beta": 77.39, "gamma": 87.05}, "sites": [["Zn", "2i", 0.0276, 0.2371, 0.3101], ["Zn", "2i", 0.3863, 0.7486, 0.0075], ["H", "2i", 0.433, 0.4037, 0.3235], ["P", "2i", 0.1634, 0.2512, 0.7753], ["O", "2i", 0.031, 0.7479, 0.0128], ["O", "2i", 0.0577, 0.1134, 0.6341], ["O", "2i", 0.2246, 0.5098, 0.6499], ["O", "2i", 0.36, 0.3876, 0.2039], ["O", "2i", 0.3997, 0.1208, 0.834]], "relaxed_in": "r²SCAN", "starting_structure": "a measured one from the Crystallography Open Database"}, "values": {"mean_charges_e": {"Zn": 1.41, "H": 0.62, "P": 3.87, "O": -1.46}, "charges_of_unlike_sites_e": {"O1": -1.51, "O2": -1.51, "O3": -1.52, "O4": -1.26, "O5": -1.51}, "mean_basin_volumes_Å3": {"Zn": 10.0, "H": 2.0, "P": 2.8, "O": 14.3}}, "ground_state": {"method": "r²SCAN", "program": "our DFT code", "energy_above_hull_meV_per_atom": 0, "magnetic_order": "none"}, "run_times": {"this_property": ["Our DFT code, r²SCAN single point with Bader charges (18 atoms, 216 k-points): 19 s on 16 vCPUs (AMD EPYC)."]}}